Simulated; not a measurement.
{"formula": "CeS3", "space_group": "P2_1/m", "property": "refractive index and optical absorption", "method": {"name": "r²SCAN+rVV10 by independent particles, moved to HSE06's gap, without excitons, local fields, phonons or spin–orbit coupling", "program": "dft", "known_error": "In our tests on 54 crystals with direct gaps over 1.2 eV, it missed the refractive index measured below the gap by 3% on average, while Abbe numbers were about a quarter too high, and absorption near the edge was often only half the measured."}, "notes": ["Local fields would lower the index and the absorption most for light polarised perpendicular to its layers. In our tests on four layered semiconductors, that index less the one within the layers was 0.2 to 0.6 too high, so a large birefringence may be half the real one, and a small one many times too small or of the wrong sign. r²SCAN+rVV10 misplaces the f levels of Ce, so the transitions from or to them are unreliable.", "The onsets share the error of HSE06's gap. In our three tests on gaps that end in an empty f level, HSE06 without spin–orbit coupling lay 0 to 1.1 eV above the measured optical gap.", "Coordinates of k are in the reciprocal axes of the conventional cell.", "The remaining notes are on the crystal's structure and ground state.", "r²SCAN leaves the 4f electron of trivalent Ce at the Fermi level, which can make an insulator a metal. A partly filled 4f shell has several states in r²SCAN, and a calculation can end in one that is up to 0.1 eV per atom above the lowest."], "caution": "Some of these results are doubtful; see the notes after them.", "structure": {"cell": {"a": 5.428, "b": 4.048, "c": 8.933, "beta": 97.28}, "sites": [["Ce", "2e", 0.2177, 0.25, 0.346], ["S", "2e", 0.6407, 0.25, 0.8421], ["S", "2e", 0.7356, 0.25, 0.4365], ["S", "2e", 1.0168, 0.25, 0.8322]], "relaxed_in": "r²SCAN+rVV10", "starting_structure": "a calculated one from the Alexandria database"}, "values": {"refractive_index_at_long_wavelengths": 2.79, "electronic_permittivity": 7.77, "refractive_index_at_589_nm": 3.5, "refractive_index_at_589_nm_by_polarisation": {"at 43° from a": 3.27, "at 36° from c": 3.31, "along b": 3.89}, "birefringence_at_long_wavelengths": 0.256, "birefringence_at_589_nm": 0.626, "abbe_number": null, "onset_of_direct_absorption_at_1_per_μm_eV": 1.76, "onset_above_band_gap_eV": 0.05, "onset_of_direct_absorption_at_10_per_μm_eV": 1.92, "direct_absorption_at_589_nm_per_μm": 17, "efficiency_of_an_ideal_solar_cell_0.5_μm_thick_by_direct_absorption_percent": 26.7}, "ground_state": {"method": "r²SCAN+rVV10", "program": "dft", "energy_above_hull_meV_per_atom": 0, "magnetic_order": "none"}, "notes_on_the_results": {"notes": ["Every transition is moved up by 0.86 eV, which makes the least direct gap 1.76 eV, as in HSE06. The band gap in HSE06 is 1.71 eV, and without phonons nothing is absorbed between the two.", "The transition across r²SCAN+rVV10's least direct gap, at a point near k = (0, 0.24, 0.44), is weak: its Kane energy 2|p|²/m is 0.08 eV, as a mean over polarisations. No transition at that point up to 3.0 eV higher has a mean Kane energy of 1 eV.", "The polarisations' onsets lie close together: their spread, from where one reaches 1 per μm to where all do, is 0.06 eV.", "Up to 9 eV, the mean ε₂, smoothed by 0.1 eV, has peaks of 7.7 at 2.6 eV, 7.4 at 3.0 eV and 8.8 at 7.1 eV.", "Light of 589 nm lies above the direct gap, so the index there is the real part of a complex one, which we haven't tested and which can change fast with the wavelength. The mean index doesn't rise from 656 nm to 486, where it is 3.70 and 3.17, so it has no Abbe number.", "Sunlight (AM1.5G) offers 22.2 mA/cm² above the band gap of 1.71 eV, of which a film 500 nm thick on a mirror, with no reflection at its front, absorbs 20.6 by direct transitions. With only the radiative loss of a perfect absorber with that gap, a film's efficiency would be 26.7%.", "Spin–orbit coupling, which is left out, narrows the band gap by 0.10 eV, and may move the onsets by as much.", "The remaining notes are on the crystal's structure and ground state.", "At its size, the gap in r²SCAN+rVV10 is typically 20 to 40% too narrow, by our tests, and can be under half the real one.", "Its Ce comes out tetravalent, with no moment, which is doubtful in a compound without N, O, F or Cl: in our tests Ce was trivalent in all 30 such compounds that had a gap and a measured structure, though most of their formulas ask for that. So the real crystal, if it exists, may have moments on Ce, and then a narrower gap or none, whatever the method's usual error."]}, "run_times": {"this_property": ["HSE06 single point with band energies (8 atoms, 80 k-points, bands at 10 k-points): 3.8 min on 16 vCPUs (Intel Xeon).", "r²SCAN+rVV10 single point with independent-particle optics (8 atoms, 180 k-points, 90-point k-mesh for the optics, 91 bands, k·p interpolation between the k-points): 34 s on 4 vCPUs (Intel Xeon).", "r²SCAN+rVV10 single point with independent-particle optics (8 atoms, 180 k-points, 1 k-point for the optics, 37 empty bands): 29 s on 4 vCPUs (Intel Xeon).", "Together these used 66 vCPU-minutes."]}}